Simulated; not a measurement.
{"formula": "Ba2As2O7", "space_group": "P-1", "property": "band gap", "method": {"name": "HSE06, without phonons or spin–orbit coupling, but for the values that name the coupling", "program": "dft"}, "notes": ["HSE06's band edges were sought on its k-mesh, at points where the ground state's bands lie at or near their edges, and where its own levels pointed to a narrower gap. So a place that symmetry doesn't fix is usually taken from those bands, and is only rough.", "Coordinates of k are in the reciprocal axes of the conventional cell."], "values": {"band_gap_eV": 5.59, "gap_type": "indirect, but nearly direct", "valence_top_at": "near k = (0.22, 0.07, −0.33)", "conduction_bottom_at": "Γ", "least_direct_gap_eV": 5.61, "least_direct_gap_at": "Γ", "band_gap_with_spin_orbit_eV": 5.59}, "structure": {"cell": {"a": 7.419, "b": 7.428, "c": 13.404, "alpha": 86.84, "beta": 82.93, "gamma": 89.55}, "sites": [["Ba", "2i", 0.1249, 0.1494, 0.3615], ["Ba", "2i", 0.2667, 0.2637, 0.6524], ["Ba", "2i", 0.2848, 0.8294, 0.8606], ["Ba", "2i", 0.3334, 0.5864, 0.1565], ["As", "2i", 0.1936, 0.3408, 0.9135], ["As", "2i", 0.2014, 0.0743, 0.1075], ["As", "2i", 0.2012, 0.6826, 0.4105], ["As", "2i", 0.3995, 0.7323, 0.6044], ["O", "2i", 0.025, 0.0139, 0.1925], ["O", "2i", 0.0237, 0.8156, 0.4474], ["O", "2i", 0.0318, 0.4262, 0.8502], ["O", "2i", 0.0868, 0.2072, 0.019], ["O", "2i", 0.1324, 0.5069, 0.3535], ["O", "2i", 0.2553, 0.8939, 0.6461], ["O", "2i", 0.285, 0.5986, 0.5234], ["O", "2i", 0.3047, 0.9036, 0.0495], ["O", "2i", 0.319, 0.4993, 0.9573], ["O", "2i", 0.3343, 0.2017, 0.846], ["O", "2i", 0.3388, 0.21, 0.1601], ["O", "2i", 0.3619, 0.802, 0.3381], ["O", "2i", 0.4075, 0.1992, 0.4615], ["O", "2i", 0.422, 0.5827, 0.7006]], "relaxed_in": "r²SCAN", "starting_structure": "a calculated one from the Materials Project"}, "ground_state": {"method": "r²SCAN", "program": "dft", "energy_above_hull_meV_per_atom": 0, "band_gap_eV": 4.4, "magnetic_order": "none"}, "notes_on_the_results": {"notes": ["At their nearest, the two edges' k-points lie 0.27 Å⁻¹ apart.", "Spin–orbit coupling doesn't change the gap in r²SCAN on this structure, and so is taken not to change HSE06's."], "on_the_method": {"known_error": "In our tests on crystals other than halides to which it gave 4 to 6 eV, HSE06 missed 14 measured band gaps by 0.4 eV on average, nearly always too narrow, and 28 edges of absorption by as much, either way."}}, "run_times": {"this_property": ["HSE06 single point with band energies (44 atoms, 8 k-points, bands at 5 k-points): 35 s on 32 vCPUs (AMD EPYC).", "r²SCAN+SOC single point with band energies (44 atoms, 18 k-points, with a search for the band edges over many further k-points): 64 s on 16 vCPUs (AMD EPYC).", "Together these used 36 vCPU-minutes.", "Of these, the runs added for a study of the band edges with spin–orbit coupling (methods run: r²SCAN+SOC) used 17 vCPU-minutes.", "A calculation may also rest on runs that weren't added for it."]}}